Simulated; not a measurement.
{"formula": "CaCu3Fe2Sb2O12", "space_group": "Pn-3", "property": "magnetic ground state among collinear orders", "method": {"name": "r²SCAN+U (U = 2.5 eV on Fe)", "program": "dft", "known_error": "On oxides and halides with a U in our tests, it told rightly whether a magnet has a net moment or is an antiferromagnet in 158 of 184, missed measured ordered moments by 0.3 μB on average, and gave an order to 10 of 11 that really have none. Its competing phases and elements may have used one too. Put on one zero, their energies agreed within 0.13 meV per atom in nine of ten, but about one magnetic run in fifty ended in another state."}, "notes": ["The moments are spins alone, and a site's is that within a sphere whose radius is about 0.4 of its atom's shortest bond.", "The values with spin–orbit coupling rest on a further run, with no atom moved and the spins started along c. All the others leave it out.", "r²SCAN binds monovalent Cu in oxides too weakly against divalent Cu and the metal, by about 0.1 eV for each Cu atom in our test against measurement. So it makes Cu₂O unstable against CuO and Cu, though the real one is stable."], "caution": "Some of these results are doubtful; see the notes after them.", "values": {"magnetic_order": "ferrimagnetic", "kind_of_order_is_decided_in_this_method": true, "net_moment_μB_per_formula_unit": 7.0, "magnetisation_T": 0.39, "site_moments_μB": {"Cu": -0.64, "Fe": 4.01}, "with_spin_orbit": {"sizes_of_spin_moments_μB": {"Cu": 0.64, "Fe": 4.01}, "net_spin_moment_μB_per_formula_unit": 7.0}, "without_it_on_the_same_k_points": {"sizes_of_spin_moments_μB": {"Cu": 0.64, "Fe": 4.01}, "net_spin_moment_μB_per_formula_unit": 7.0}, "list_of_orders": [{"order": "the ground state's order (spins opposed in all of the Cu–Fe pairs at 3.25 Å and none of the Cu–Cu pairs at 3.76 Å)", "energy_meV_per_magnetic_atom": -49}, {"order": "spins opposed in 3/4 of the Cu–Fe pairs at 3.25 Å and none of the Cu–Cu pairs at 3.76 Å", "energy_meV_per_magnetic_atom": -42}, {"order": "spins opposed in 3/4 of the Cu–Fe pairs at 3.25 Å and 1/6 of the Cu–Cu pairs at 3.76 Å", "energy_meV_per_magnetic_atom": -38}, {"order": "parallel spins", "energy_meV_per_magnetic_atom": 0}]}, "structure": {"origin_choice": 2, "cell": {"a": 7.506}, "sites": [["Ca", "2a", 0.25, 0.25, 0.25], ["Cu", "6d", 0.25, 0.75, 0.75], ["Fe", "4b", 0, 0, 0], ["Sb", "4c", 0.5, 0.5, 0.5], ["O", "24h", 0.0554, 0.5753, 0.7524]], "relaxed_in": "r²SCAN+U (U = 2.5 eV on Fe)", "starting_structure": "a calculated one from the Materials Project"}, "ground_state": {"method": "r²SCAN+U", "program": "dft", "energy_above_hull_meV_per_atom": 21}, "notes_on_the_results": {"notes": ["By their coarse meshes of k-points, the list's energies can be several meV off.", "Spins are opposed in all of the Cu–Fe pairs at 3.25 Å and in none of the Cu–Cu pairs at 3.75 Å.", "This is the lowest state found from 13 collinear starts. The list's distances and energies, per Cu or Fe atom, are from rougher runs with fewer k-points, on the structure relaxed from parallel spins. With the two compared states relaxed and with the full k-points, this state lies 50 meV per Cu or Fe atom below parallel spins. The list leaves out further states, from −33 up.", "The crystal has moments on Cu, which has no U, and in our tests on such compounds the gap in r²SCAN+U was typically a third of HSE06's."]}}